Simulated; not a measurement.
{"formula": "BaS", "space_group": "Fm-3m", "property": "the gap in a hybrid made for molecules, with unscreened exchange at long range", "method": {"name": "a long-range corrected hybrid, starting from the crystal as relaxed in r²SCAN+rVV10", "program": "dft", "settings": {"hybrid": "CAM-B3LYP"}, "run_in": "CAM-B3LYP", "as_run": ["The DFT code calculated the crystal as relaxed in r²SCAN+rVV10, with no atom moved, in CAM-B3LYP, which has 19% exact exchange at short range and 65% at long range, with parameters fitted to molecules."], "in_general": "CAM-B3LYP (Yanai et al., 2004) and LC-ωPBE (Vydrov and Scuseria, 2006) lack a crystal's screening. Spin–orbit coupling and zero-point motion are left out. Allowing for those, in our tests CAM-B3LYP's gaps were 1 to 3 eV too wide in semiconductors and main-group oxides, and LC-ωPBE's 4 to 5, reaching 5 and 7 with partly filled d shells. CAM-B3LYP was within about 1 eV in alkali halides and alkaline-earth fluorides. The DFT code gives the levels and the moments. Our own scripts find the band edges, taking levels between the k-mesh's points from a like hybrid of shorter range."}, "notes": ["The DFT code calculated the crystal as relaxed in r²SCAN+rVV10, with no atom moved, in CAM-B3LYP, which has 19% exact exchange at short range and 65% at long range, with parameters fitted to molecules."], "structure": {"cell": {"a": 6.392}, "sites": [["Ba", "4a", 0, 0, 0], ["S", "4b", 0.5, 0.5, 0.5]], "relaxed_in": "r²SCAN+rVV10", "starting_structure": "a measured one from the Crystallography Open Database"}, "values": {"band_gap_by_CAM-B3LYP_in_eV": 5.95}, "notes_on_the_results": {"notes": ["Band gap (CAM-B3LYP): 5.95 eV, indirect, from Γ to X. The least direct gap is 6.12 eV, at X. r²SCAN+rVV10's own gap is 2.50 eV, and its least direct gap is 2.61 eV."]}, "run_times": {"this_calculation": ["CAM-B3LYP single point (2 atoms, 5×5×5 k-mesh): 3 s on 16 vCPUs (Intel Xeon).", "The DFT code, double-range-separated hybrid single point with band energies (2 atoms, 5×5×5 k-mesh, bands at 3 k-points): 6 s on 16 vCPUs (AMD EPYC).", "Together these used 2.4 vCPU-minutes."]}}